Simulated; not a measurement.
{"material": "amorphous SiO₂/largely crystalline HfO₂ with an oxide layer of 50% Ce and 50% Nb", "family": "dipole layers between amorphous silica and largely crystalline hafnia", "design": {"dopant": "Nb", "codopant": "Ce", "share": 50}, "added_cations_1e14_per_cm2": {"Ce": 3.63, "Nb": 3.63}, "method": "Learned potentials made this structure. NEP89 quenched the two films, and PET-MAD relaxed them, and then, with every mass set to 25 u, melted the middle of the stack at 5000 K, held it at 3200 K for 4.5 ps, cooled it to 1400 K in 9 ps and then to 100 K, and relaxed it. r²SCAN at 500 eV (PAW, Γ point, dipole correction) then relaxed it for up to 12 steps, towards 0.12 eV/Å. Atoms tagged 0 stayed where the potentials put them, and those tagged 2 moved as one body. The undoped stacks' and crystalline oxides' values were calculated beforehand in the DFT code, with the same PAW files. A threshold shift is the vacuum step of a blank, which is the same stack with a layer of HfO₂, less this stack's.", "check_against_measurements": "This method missed its check: for six elements, differences between mean shifts were 0.32 V off, where 0.25 was allowed and predicting no change gives 0.44. That supports a large change's direction, and not its size. The other quantities are unchecked. No measured shift was compared for Ce. No measured shift was compared for Nb.", "limits": "There is no silicon channel, gate metal or fixed charge, and the layer was put at the interface by hand. The potentials have no explicit long-range electrostatics. PET-MAD's energies favour large dipoles more than r²SCAN's do, so it probably exaggerates differences between layers. The slab's free faces can set its gap. The melt's height is fixed by an assumed volume for each oxide, which the added thickness mostly repeats.", "note": "This is one small glass. Its step scatters from glass to glass by 0.6 to 1.2 V, depending on the layer, so only the mean of many is a prediction. A state's shares are as the DFT code divides it among the atoms, and another division would give other shares.", "zero_of_the_shifts": "The blank only adds HfO₂ to HfO₂, which should shift nothing, yet its vacuum step lies 0.26 ± 0.05 V from that of the stack with no layer, for an unknown cause. So the zero of these shifts is unsure by about that much, and those from the blank were mostly more negative than the measured ones.", "threshold_shift_of_all_cells_V": {"mean": -0.477, "standard_error": 0.052, "cells": 123, "mean_from_the_stack_with_no_layer": -0.204}, "r2SCAN": {"vacuum_step_hafnia_less_silica_eV": -0.96, "slab_gap_eV": 0.844, "highest_filled_state_shares": {"O": 0.96, "Si": 0.0, "Hf": 0.04, "Ce": 0.0, "Nb": 0.0}, "lowest_empty_state_shares": {"O": 0.04, "Si": 0.0, "Hf": 0.0, "Ce": 0.96, "Nb": 0.0}, "threshold_shift_V": -1.039, "largest_force_left_eV_per_angstrom": 0.114, "dopants": {"Ce": {"effective_coordination_number": 5.17, "oxygen_bond_angstrom": 2.253, "share_of_its_oxygens_on_Si": 0.21, "share_of_its_oxygens_on_Hf": 0.63}, "Nb": {"effective_coordination_number": 4.73, "oxygen_bond_angstrom": 1.91, "share_of_its_oxygens_on_Si": 0.44, "share_of_its_oxygens_on_Hf": 0.28}}, "Si_O_Si_bridges": 40, "oxygens_on_one_Si": 16, "O_O_bonds": 0}, "HSE06_on_that_structure": {"vacuum_step_hafnia_less_silica_eV": -1.023, "slab_gap_eV": 2.205}, "structure_from_the_learned_potentials": {"cell_angstrom": [10.5, 10.5, 30.0], "elements": "O O O O Si O O Si O O O Si O O Si O O Si O O O O O O O O O O Si O Si O Si O O Si O Si O O O O Si O Si O O Si O O Si Si Si O O Si O O O O O Si Si O Si Si O Si Si Si O O O O O O O O O O O Hf Hf O Hf Hf O O O O O O O O O O O O O Hf O Hf O Hf O O O Hf O O O O Hf O O O O O Hf O Hf O Hf Hf Hf Hf Hf Hf Hf Hf O O O Hf Hf O O Hf O O O Hf O Hf Ce Nb O Nb Ce O O O Nb O O Nb O O Ce O O O O O O O O Ce O O", "tags": "10111101010011110011001101001001100010001001010101010111000000010100100111211111222121211122212122222212121112221111221211211111212212222222111211111111111111111111111111", "positions_angstrom": [[1.28, 2.277, 9.838], [8.316, 8.392, 5.592], [5.842, 3.6, 11.258], [4.101, 7.172, 15.68], [5.681, 3.6, 15.8], [0.728, 3.399, 12.239], [6.318, 6.711, 5.413], [3.01, 0.31, 13.607], [1.421, 1.264, 5.667], [5.92, 0.055, 10.826], [6.534, 1.057, 6.092], [5.37, 5.598, 6.105], [3.541, 10.009, 10.262], [1.708, 5.192, 10.63], [8.328, 7.216, 10.771], [2.243, 4.979, 13.748], [9.181, 1.003, 5.733], [1.27, 0.757, 8.964], [1.208, 7.197, 16.556], [5.467, 8.536, 12.659], [0.269, 9.429, 5.868], [5.67, 9.144, 5.9], [8.171, 2.794, 12.652], [3.24, 7.167, 9.544], [2.613, 5.385, 7.708], [3.221, 3.244, 11.332], [7.86, 4.992, 8.269], [8.038, 2.604, 7.45], [4.49, 3.443, 10.347], [3.978, 0.631, 5.868], [2.709, 4.539, 6.324], [9.451, 6.402, 9.94], [2.59, 6.571, 10.954], [3.137, 3.019, 6.621], [5.168, 0.045, 8.165], [8.206, 8.943, 8.492], [1.037, 10.029, 9.954], [0.126, 0.5, 6.25], [1.202, 4.577, 5.731], [2.591, 0.856, 8.037], [9.44, 1.218, 14.72], [9.595, 8.329, 7.913], [6.825, 8.054, 6.174], [4.361, 4.762, 9.433], [2.78, 1.459, 6.536], [4.635, 2.02, 9.598], [8.992, 4.563, 5.93], [0.695, 4.477, 13.48], [10.44, 6.802, 5.939], [2.956, 9.391, 14.417], [10.389, 5.257, 6.412], [2.171, 9.564, 11.035], [3.793, 6.082, 8.548], [9.111, 10.309, 17.121], [8.947, 3.926, 10.351], [5.734, 10.099, 12.393], [3.939, 5.173, 5.436], [8.042, 10.459, 7.926], [7.034, 8.044, 7.803], [0.086, 0.824, 7.863], [4.993, 6.322, 7.505], [9.786, 8.22, 6.298], [7.77, 4.099, 6.919], [8.081, 8.67, 10.066], [9.235, 4.966, 9.138], [4.791, 0.404, 9.698], [6.305, 4.276, 6.261], [5.329, 0.082, 6.542], [1.664, 3.496, 10.92], [7.97, 1.132, 6.814], [10.423, 5.112, 8.046], [1.905, 7.999, 11.422], [8.168, 7.669, 17.484], [9.671, 3.322, 20.857], [5.766, 7.012, 24.533], [10.011, 7.233, 20.945], [2.09, 1.333, 17.877], [7.316, 1.208, 19.347], [4.796, 10.38, 20.705], [10.195, 8.672, 18.806], [8.529, 1.76, 22.771], [1.809, 8.757, 24.159], [4.395, 0.008, 23.06], [6.855, 7.059, 14.946], [9.642, 3.51, 23.06], [5.492, 5.143, 20.384], [5.807, 5.255, 22.577], [6.866, 3.58, 20.261], [1.884, 3.347, 19.755], [9.846, 5.484, 18.508], [8.208, 7.006, 24.585], [2.956, 0.008, 24.584], [3.28, 5.259, 22.772], [2.156, 4.202, 16.871], [0.515, 7.01, 24.531], [4.483, 3.442, 20.971], [5.766, 3.508, 24.535], [0.558, 8.756, 22.574], [2.956, 3.508, 24.587], [1.808, 5.258, 24.159], [8.207, 0.007, 24.583], [7.061, 8.757, 24.16], [4.762, 6.97, 20.958], [1.809, 1.756, 24.159], [6.542, 4.59, 16.731], [0.557, 5.259, 22.573], [10.007, 1.558, 18.873], [8.764, 10.368, 19.125], [2.542, 8.614, 19.601], [3.279, 1.759, 22.771], [8.531, 8.757, 22.77], [8.528, 5.259, 22.769], [5.752, 1.861, 20.442], [3.469, 9.506, 17.219], [9.473, 6.157, 15.728], [7.677, 8.819, 20.019], [8.207, 3.51, 24.587], [5.807, 1.75, 22.577], [3.308, 3.344, 18.396], [0.556, 1.749, 22.575], [0.223, 4.992, 16.723], [8.607, 7.569, 12.31], [7.059, 1.756, 24.161], [0.842, 8.868, 20.509], [5.732, 8.599, 20.351], [8.838, 7.065, 19.35], [3.196, 10.47, 18.994], [0.711, 1.979, 20.466], [4.394, 3.509, 23.063], [2.878, 3.553, 15.047], [2.956, 7.008, 24.585], [5.807, 8.756, 22.577], [10.036, 5.561, 13.256], [9.645, 0.009, 23.058], [7.059, 5.258, 24.161], [3.279, 8.758, 22.77], [0.516, 3.51, 24.529], [4.394, 7.01, 23.06], [5.766, 0.009, 24.533], [0.515, 0.008, 24.531], [9.859, 10.44, 20.89], [9.903, 8.391, 16.541], [4.468, 4.967, 18.691], [9.645, 7.009, 23.058], [6.108, 6.751, 17.169], [7.857, 1.592, 13.992], [4.809, 4.347, 14.593], [2.676, 8.42, 16.03], [8.618, 3.497, 18.998], [2.582, 1.628, 14.467], [1.858, 0.31, 20.478], [7.281, 5.292, 13.234], [7.487, 4.357, 11.626], [7.124, 6.085, 10.793], [0.583, 3.694, 14.936], [8.637, 6.802, 14.074], [9.663, 3.323, 17.065], [3.818, 6.243, 11.953], [5.111, 6.603, 13.558], [9.23, 8.466, 14.677], [4.432, 1.702, 18.957], [5.423, 8.26, 18.436], [4.365, 2.93, 16.51], [2.03, 0.021, 12.334], [4.528, 0.505, 13.045], [7.088, 0.077, 13.187], [7.079, 6.075, 19.444], [0.285, 1.249, 16.581], [6.676, 2.438, 15.206], [0.956, 9.722, 16.168]]}, "structure_after_r2SCAN": {"cell_angstrom": [10.5, 10.5, 30.0], "elements": "O O O O Si O O Si O O O Si O O Si O O Si O O O O O O O O O O Si O Si O Si O O Si O Si O O O O Si O Si O O Si O O Si Si Si O O Si O O O O O Si Si O Si Si O Si Si Si O O O O O O O O O O O Hf Hf O Hf Hf O O O O O O O O O O O O O Hf O Hf O Hf O O O Hf O O O O Hf O O O O O Hf O Hf O Hf Hf Hf Hf Hf Hf Hf Hf O O O Hf Hf O O Hf O O O Hf O Hf Ce Nb O Nb Ce O O O Nb O O Nb O O Ce O O O O O O O O Ce O O", "tags": "10111101010011110011001101001001100010001001010101010111000000010100100111211111222121211122212122222212121112221111221211211111212212222222111211111111111111111111111111", "positions_angstrom": [[1.302, 2.267, 9.812], [8.316, 8.392, 5.592], [5.882, 3.59, 11.278], [4.304, 6.853, 15.494], [5.783, 3.526, 15.674], [0.779, 3.304, 12.205], [6.318, 6.711, 5.413], [3.073, 0.088, 13.606], [1.421, 1.264, 5.667], [5.956, 0.028, 10.814], [6.534, 1.057, 6.092], [5.37, 5.598, 6.105], [3.554, 9.998, 10.262], [1.721, 5.162, 10.627], [8.331, 7.183, 10.796], [2.32, 4.785, 13.784], [9.181, 1.003, 5.733], [1.27, 0.757, 8.964], [1.391, 6.728, 16.481], [5.636, 8.457, 12.591], [0.269, 9.429, 5.868], [5.67, 9.144, 5.9], [8.34, 2.74, 12.663], [3.253, 7.154, 9.558], [2.613, 5.385, 7.708], [3.261, 3.224, 11.316], [7.86, 4.992, 8.269], [8.038, 2.604, 7.45], [4.536, 3.437, 10.344], [3.978, 0.631, 5.868], [2.709, 4.539, 6.324], [9.457, 6.386, 9.952], [2.589, 6.548, 10.96], [3.137, 3.019, 6.621], [5.168, 0.045, 8.165], [8.206, 8.943, 8.492], [1.042, 10.023, 9.948], [0.126, 0.5, 6.25], [1.202, 4.577, 5.731], [2.591, 0.856, 8.037], [9.56, 0.991, 14.781], [9.595, 8.329, 7.913], [6.825, 8.054, 6.174], [4.381, 4.755, 9.432], [2.78, 1.459, 6.536], [4.688, 2.013, 9.602], [8.992, 4.563, 5.93], [0.774, 4.339, 13.469], [10.44, 6.802, 5.939], [3.093, 9.11, 14.305], [10.389, 5.257, 6.412], [2.175, 9.532, 11.014], [3.793, 6.082, 8.548], [9.423, 9.901, 17.191], [8.98, 3.896, 10.327], [5.822, 10.041, 12.376], [3.939, 5.173, 5.436], [8.042, 10.459, 7.926], [7.034, 8.044, 7.803], [0.086, 0.824, 7.863], [4.993, 6.322, 7.505], [9.786, 8.22, 6.298], [7.77, 4.099, 6.919], [8.079, 8.629, 10.07], [9.235, 4.966, 9.138], [4.812, 0.39, 9.704], [6.305, 4.276, 6.261], [5.329, 0.082, 6.542], [1.707, 3.466, 10.893], [7.97, 1.132, 6.814], [10.423, 5.112, 8.046], [1.885, 7.969, 11.398], [8.294, 7.384, 17.544], [10.088, 2.723, 20.948], [6.166, 6.437, 24.59], [10.287, 6.682, 20.952], [2.449, 0.766, 17.776], [7.751, 0.787, 19.502], [5.176, 9.854, 20.818], [10.463, 8.142, 18.82], [8.928, 1.185, 22.828], [2.208, 8.182, 24.217], [4.794, -0.567, 23.118], [6.985, 7.033, 14.944], [10.042, 2.935, 23.117], [5.65, 4.642, 20.365], [6.206, 4.68, 22.634], [7.101, 3.197, 20.005], [2.236, 2.719, 19.782], [9.884, 5.05, 18.485], [8.607, 6.431, 24.643], [3.356, -0.567, 24.641], [3.679, 4.684, 22.829], [2.211, 3.655, 16.856], [0.915, 6.435, 24.589], [4.863, 2.871, 21.059], [6.166, 2.933, 24.592], [0.958, 8.181, 22.632], [3.356, 2.933, 24.645], [2.207, 4.683, 24.217], [8.607, -0.568, 24.641], [7.46, 8.182, 24.218], [4.958, 6.449, 21.025], [2.208, 1.181, 24.217], [6.44, 4.688, 16.578], [0.956, 4.684, 22.631], [10.435, 1.047, 18.919], [9.137, 9.912, 19.2], [2.81, 7.967, 19.52], [3.679, 1.184, 22.828], [8.93, 8.182, 22.828], [8.927, 4.684, 22.827], [6.056, 1.337, 20.46], [3.638, 8.975, 17.076], [9.543, 5.87, 15.754], [8.049, 8.436, 20.117], [8.607, 2.934, 24.644], [6.206, 1.175, 22.635], [3.529, 2.698, 18.308], [0.956, 1.174, 22.633], [0.312, 4.604, 16.683], [8.652, 7.496, 12.34], [7.459, 1.181, 24.219], [1.185, 8.282, 20.529], [6.137, 7.992, 20.477], [9.028, 6.655, 19.42], [3.719, 9.717, 19.002], [1.147, 1.329, 20.553], [4.793, 2.934, 23.121], [2.992, 3.305, 14.999], [3.356, 6.432, 24.642], [6.207, 8.181, 22.634], [10.178, 5.488, 13.218], [10.044, -0.566, 23.116], [7.459, 4.683, 24.219], [3.679, 8.183, 22.828], [0.916, 2.935, 24.587], [4.794, 6.435, 23.118], [6.166, -0.566, 24.59], [0.915, -0.567, 24.589], [10.299, 9.905, 20.926], [10.118, 7.981, 16.59], [4.564, 4.354, 18.778], [10.044, 6.434, 23.116], [6.26, 6.79, 17.068], [8.05, 1.504, 14.006], [4.877, 4.132, 14.435], [2.764, 8.031, 15.864], [9.038, 2.918, 19.146], [2.614, 1.353, 14.538], [2.312, -0.308, 20.416], [7.402, 5.179, 13.285], [7.571, 4.249, 11.651], [7.156, 6.022, 10.872], [0.556, 3.524, 14.873], [8.791, 6.642, 14.067], [9.915, 2.846, 17.121], [3.795, 6.234, 11.985], [5.278, 6.503, 13.46], [9.444, 8.234, 14.736], [4.778, 1.143, 18.934], [5.51, 8.328, 18.618], [4.56, 2.692, 16.378], [2.052, -0.068, 12.352], [4.576, 0.37, 13.05], [7.152, 0.068, 13.184], [7.071, 6.043, 19.589], [0.603, 0.854, 16.635], [6.935, 2.454, 15.208], [1.163, 9.263, 16.095]]}, "run_times": ["melt and quench of 2 cells with the learned potential PET-MAD, 64 runs (170 atoms): 2,594 to 6,460 s each on 4 vCPUs (AMD EPYC, Intel Xeon).", "r²SCAN relaxation, 128 runs (170 atoms): 470 to 13,228 s each on 16 vCPUs (AMD EPYC, Intel Xeon).", "HSE06 single point, 4 runs (170 atoms): 803 to 1,091 s each on 16 vCPUs (AMD EPYC)."]}